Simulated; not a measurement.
{"material": "amorphous Si₇₂Ba₂₈ oxide", "family": "silicate glasses and oxynitrides", "design": {"base": "Si", "second": "Ba", "second_percent": 28, "third": null, "third_percent": 0, "fourth": null, "fourth_percent": 0, "nitrogen": 0}, "nominal_atomic_percent": {"Ba": 10.29, "O": 63.24, "Si": 26.47}, "method": "One cell of this glass, which learned potentials quenched from the melt and DFT then relaxed. One cell's values scatter about the glass's. Springs kept the hot anions from pairing. So fast a quench leaves more disorder than a real glass has, and the composition may really crystallise or unmix. VASP then calculated the cells in r²SCAN+rVV10 at one k-point, without spin. A cell counts as relaxed if no force is over 0.15 eV/Å. A learned potential proposes how the ions follow a strain or a field, and directions in which it slides are pinned. That can leave one cell's modulus a fifth too high. The moduli are Voigt's averages, an upper bound. Neighbours are counted within 1.32 times the cation's usual distance to its three nearest anions, and their means are over the cations. The mean bond length averages each kind of bond's median. The formation energy is from the elements' crystals and molecules, whose runs had their own cutoff and k-meshes, with no correction. The electrons' responses are plain r²SCAN's. The spectrum is of independent electrons on a finer mesh, with the empty bands raised by HSE06's shift. Tauc's line is fitted where α is 30,000 to 200,000 per cm, and no gap is given where it ends well below the cells' lowest transitions. The index is at 633 nm, from ε∞ in a finite field, with that spectrum's dispersion.", "check_against_measurements": {"summary": "Against measurements on dense films and bulk glasses of oxides and oxynitrides, this method's mean error, and its root-mean-square error in a change, were: density 1% low and 5% (45 cases); Young's modulus 18% low and 21% (29 cases); index 1% high and 3% (34 cases); dielectric constant κ 3% low and 37% (76 cases); Tauc gap 13% low and 23% (31 cases, and 1 with no value). Over amorphous materials of all sorts, they were 1% high and 2% for 50 bond lengths, and 1% high and 13% for 53 coordination numbers. No formation energy or thermal conductivity was compared.", "properties": {"density": {"bar": "met", "least_change_taken_as_resolved": "12%"}, "Young's modulus": {"bar": "missed, with an error in a change of 21% (23% among films), against a bar of 11% and 64% for predicting no change", "least_change_taken_as_resolved": "26%"}, "refractive index": {"bar": "missed, with an error in a change of 4.1% among films, against a bar of 3.5% and 19% for predicting no change", "least_change_taken_as_resolved": "7%"}, "dielectric constant κ": {"bar": "missed, with an error in a change of 37% (45% among films), against a bar of 15% and 90% for predicting no change", "least_change_taken_as_resolved": "57%"}, "Tauc gap": {"bar": "missed, with an error in a change of 23%, against a bar of 9% and 39% for predicting no change", "least_change_taken_as_resolved": "26%"}, "mean bond length": {"bar": "missed, with an error in a change of 2.7% among films, against a bar of 2% and 22% for predicting no change", "least_change_taken_as_resolved": "4%"}, "mean coordination number": {"bar": "missed, with an error in a change of 13% (15% among films), against a bar of 10% and 69% for predicting no change", "least_change_taken_as_resolved": "17%"}}}, "atoms_in_the_cell": {"Ba": 11, "O": 63, "Si": 26}, "density_g_per_cm3": 3.567, "youngs_modulus_gpa": 58.575, "mean_coordination": 4.946, "mean_bond_length_angstrom": 2.151, "formation_energy_ev_per_atom": -3.124, "bulk_modulus_gpa": 49.32, "shear_modulus_gpa": 22.493, "failures": [], "structure_from_the_learned_potential": {"cubic_cell_side_angstrom": 11.527, "positions_angstrom": {"Ba": [[9.336, 9.217, 8.841], [11.381, 0.107, 2.785], [9.505, 5.651, 6.605], [3.345, 1.087, 0.672], [5.481, 7.178, 6.388], [9.55, 5.52, 10.722], [11.306, 1.136, 6.664], [3.153, 9.525, 9.613], [10.563, 4.135, 3.425], [6.541, 0.262, 7.318], [3.885, 8.33, 2.692]], "O": [[10.398, 6.693, 4.303], [7.648, 8.892, 3.649], [2.114, 10.006, 6.65], [7.157, 4.689, 6.179], [6.338, 2.205, 1.335], [0.593, 2.319, 1.914], [8.543, 2.069, 10.096], [2.715, 4.206, 5.534], [4.249, 2.679, 8.973], [5.223, 3.823, 4.543], [1.752, 7.763, 7.703], [1.461, 6.652, 10.058], [5.777, 9.231, 10.785], [11.108, 4.559, 0.981], [5.689, 6.628, 10.925], [0.562, 8.286, 5.496], [8.248, 6.447, 2.511], [0.08, 3.806, 5.952], [3.39, 2.081, 3.926], [6.799, 2.712, 8.335], [5.574, 5.055, 8.671], [4.337, 7.317, 8.739], [1.934, 2.724, 7.546], [0.249, 9.651, 9.559], [7.2, 2.102, 5.103], [7.384, 10.815, 9.467], [9.418, 8.56, 1.665], [7.597, 4.27, 3.652], [4.316, 2.375, 6.427], [10.849, 6.765, 8.535], [8.082, 11.095, 5.193], [2.878, 11.202, 2.774], [8.033, 8.685, 6.326], [1.414, 5.26, 7.741], [4.74, 9.87, 7.203], [3.906, 11.38, 5.203], [4.193, 3.788, 0.983], [1.857, 3.463, 11.415], [1.488, 0.029, 10.992], [11.326, 9.952, 0.683], [3.263, 0.455, 7.766], [8.994, 1.575, 7.536], [9.725, 1.531, 4.325], [0.027, 7.3, 0.578], [7.6, 0.609, 2.938], [8.075, 7.707, 10.509], [9.008, 1.383, 0.955], [10.977, 2.484, 10.985], [5.768, 6.428, 3.493], [3.188, 7.931, 5.309], [6.082, 3.551, 10.691], [6.588, 4.857, 1.378], [4.897, 0.07, 10.364], [10.295, 0.039, 10.506], [2.508, 8.345, 0.413], [2.313, 5.828, 0.931], [10.002, 9.425, 4.602], [6.776, 8.184, 1.296], [6.924, 11.285, 0.541], [1.361, 0.626, 4.769], [9.102, 4.13, 8.601], [3.662, 5.135, 10.326], [0.213, 8.604, 2.892]], "Si": [[2.827, 0.519, 4.135], [1.604, 7.085, 0.093], [8.408, 9.471, 4.995], [1.487, 4.076, 6.65], [6.906, 5.548, 2.835], [0.919, 6.629, 8.514], [6.653, 7.923, 11.188], [0.368, 3.218, 0.615], [6.802, 3.717, 4.996], [5.814, 3.622, 0.738], [8.028, 8.043, 2.314], [11.02, 8.139, 4.321], [3.868, 3.14, 5.049], [4.777, 6.132, 9.657], [8.465, 2.673, 8.559], [8.22, 1.024, 4.385], [7.46, 1.004, 1.387], [3.552, 10.755, 6.652], [5.656, 3.504, 9.137], [3.41, 2.064, 7.737], [1.983, 8.419, 6.229], [11.016, 8.564, 1.425], [0.187, 10.695, 10.747], [3.002, 4.581, 0.149], [6.263, 10.815, 10.602], [9.719, 1.47, 10.99]]}}, "structure_relaxed_by_dft": {"cubic_cell_side_angstrom": 11.478, "positions_angstrom": {"Ba": [[9.298, 9.188, 8.791], [11.312, 0.099, 2.801], [9.459, 5.658, 6.588], [3.331, 1.092, 0.645], [5.474, 7.123, 6.34], [9.531, 5.48, 10.659], [11.281, 1.112, 6.67], [3.136, 9.497, 9.549], [10.522, 4.098, 3.432], [6.479, 0.258, 7.304], [3.872, 8.322, 2.694]], "O": [[10.316, 6.662, 4.266], [7.608, 8.87, 3.639], [2.082, 9.974, 6.586], [7.103, 4.697, 6.177], [6.302, 2.184, 1.354], [0.615, 2.281, 1.908], [8.498, 2.052, 10.056], [2.682, 4.195, 5.49], [4.233, 2.666, 8.939], [5.201, 3.835, 4.503], [1.762, 7.753, 7.7], [1.457, 6.609, 10.032], [5.736, 9.196, 10.709], [11.066, 4.533, 0.987], [5.619, 6.602, 10.908], [0.534, 8.191, 5.514], [8.242, 6.439, 2.465], [0.051, 3.778, 5.937], [3.387, 2.079, 3.871], [6.781, 2.7, 8.285], [5.566, 5.041, 8.64], [4.308, 7.293, 8.69], [1.924, 2.72, 7.513], [0.258, 9.58, 9.516], [7.161, 2.106, 5.112], [7.379, 10.78, 9.435], [9.382, 8.589, 1.655], [7.599, 4.269, 3.66], [4.298, 2.377, 6.384], [10.792, 6.755, 8.52], [8.035, 11.044, 5.213], [2.853, 11.141, 2.733], [7.992, 8.617, 6.315], [1.397, 5.257, 7.7], [4.71, 9.807, 7.152], [3.905, 11.33, 5.15], [4.179, 3.782, 0.991], [1.848, 3.445, 11.354], [1.488, 0.068, 10.869], [11.338, 9.928, 0.688], [3.248, 0.449, 7.712], [8.951, 1.497, 7.509], [9.689, 1.525, 4.343], [0.021, 7.268, 0.589], [7.561, 0.594, 2.96], [8.016, 7.645, 10.421], [8.961, 1.363, 0.966], [10.926, 2.459, 10.944], [5.782, 6.423, 3.488], [3.173, 7.893, 5.278], [6.07, 3.521, 10.652], [6.597, 4.827, 1.376], [4.887, 0.097, 10.277], [10.239, 0.013, 10.464], [2.498, 8.335, 0.417], [2.315, 5.812, 0.943], [9.961, 9.392, 4.606], [6.746, 8.173, 1.276], [6.866, 11.215, 0.561], [1.366, 0.644, 4.749], [9.109, 4.075, 8.535], [3.636, 5.094, 10.264], [0.226, 8.574, 2.898]], "Si": [[2.821, 0.522, 4.088], [1.601, 7.065, 0.106], [8.363, 9.428, 4.993], [1.463, 4.065, 6.617], [6.913, 5.536, 2.823], [0.913, 6.618, 8.491], [6.605, 7.887, 11.127], [0.371, 3.189, 0.616], [6.771, 3.72, 4.988], [5.798, 3.602, 0.747], [7.997, 8.036, 2.294], [10.967, 8.096, 4.313], [3.847, 3.14, 5.003], [4.742, 6.109, 9.613], [8.443, 2.631, 8.51], [8.18, 1.021, 4.405], [7.417, 0.979, 1.409], [3.53, 10.702, 6.594], [5.644, 3.487, 9.099], [3.398, 2.057, 7.697], [1.97, 8.373, 6.209], [10.983, 8.548, 1.425], [0.198, 10.65, 10.687], [2.988, 4.563, 0.15], [6.238, 10.776, 10.553], [9.667, 1.447, 10.951]]}}, "run_times": ["melt and quench on the learned potential PET-MAD-S 1.6 (with VASP's single points, to correct its pressure), 6 runs (98 to 100 atoms): 3,159 to 8,072 s each on 4 vCPUs (AMD EPYC, Intel Xeon).", "r²SCAN+rVV10 relaxation in VASP, 6 runs (98 to 100 atoms): 298 to 670 s each on 16 vCPUs (AMD EPYC, Intel Xeon).", "r²SCAN response to a field in VASP, 4 runs (98 atoms): 620 to 1,410 s each on 16 vCPUs (AMD EPYC).", "r²SCAN+rVV10 force constants in VASP, 4 runs (98 atoms): 402 to 531 s each on 16 vCPUs (AMD EPYC, Intel Xeon).", "r²SCAN+rVV10 elastic constants in VASP, 6 runs (98 to 100 atoms): 745 to 1,050 s each on 16 vCPUs (AMD EPYC, Intel Xeon).", "HSE06 levels in VASP, 4 runs (98 atoms): 146 to 224 s each on 16 vCPUs (AMD EPYC, Intel Xeon).", "r²SCAN optical spectrum in VASP, 4 runs (98 atoms): 459 to 908 s each on 16 vCPUs (AMD EPYC)."]}